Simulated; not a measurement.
{"formula": "CoCl2", "space_group": "R-3m", "property": "the electronic and static permittivities, Born charges and optical vibrations at Γ", "method": {"name": "the dielectric response, starting from the crystal as relaxed in revPBE+D3", "program": "our DFT code", "run_in": "revPBE+D3", "as_run": ["Our DFT code calculated the response to a field and the vibrations at Γ by perturbation theory in revPBE+D3, for the relaxed crystal, in its magnetic order."], "by_quantity": ["birefringence: revPBE+D3, of the electrons alone, at long wavelengths; in size", "refractive index: revPBE+D3, of the electrons alone, at long wavelengths"], "in_general": "Perturbation theory gives the electronic permittivity and, except in most magnets, the Born charges. Where it can't take the ground state's functional, another stands in. Harmonic vibrations give the ions' part. Against measurements, r²SCAN's electronic permittivity was typically 5% off (HSE06's 2%), at worst 31% high or 66% low, and the top frequency 3%. Across 120 crystals, r²SCAN's static permittivity was typically 4% off below 20, and 21% above. Our DFT code gives the electrons' response and force constants. A repeat uses VASP. Our own scripts take slopes where runs give only forces or Berry phases, impose symmetry and sum rules, find the modes, and apply Gonze and Lee's formulas.", "caveats": ["In our tests r²SCAN's ε∞ was 7% above measurement in GaAs, but 29% in Cu₂O, whose band edge has d states."]}, "notes": ["Our DFT code calculated the response to a field and the vibrations at Γ by perturbation theory in revPBE+D3, for the relaxed crystal, in its magnetic order."], "caution": "Some of these results are doubtful; see the notes after them.", "structure": {"cell": {"a": 3.498, "c": 16.962}, "sites": [["Co", "3a", 0, 0, 0], ["Cl", "6c", 0, 0, 0.2543]], "relaxed_in": "revPBE+D3", "starting_structure": "a measured one from the Crystallography Open Database"}, "values": {"electronic_permittivity": 6.49, "static_permittivity": 8.4, "refractive_index": 2.547, "birefringence": 0.867, "lowest_optical_vibration_at_Γ_in_cm⁻¹": 159, "highest_vibration_at_Γ_without_the_longitudinal_shift_in_cm⁻¹": 258, "highest_vibration_at_Γ_with_the_longitudinal_shift_in_cm⁻¹": 258}, "notes_on_the_results": {"notes": ["Electronic permittivity ε∞, with the ions held: 7.86 in the plane of a and b and 3.75 along c, with a mean of 6.49. Well below the gap and above the vibrations, the mean gives a refractive index of 2.547, and the birefringence is 0.867, with the lower index for a field along c. In revPBE+D3, whose gaps are usually too narrow, the least direct gap is only 0.48 eV, so the index and the figures that follow from it may be too large. In our tests r²SCAN's ε∞ was 7% above measurement in GaAs, but 29% in Cu₂O, whose band edge has d states.", "Born charges in e, as means over directions: Co +1.85 (principal values +1.19, +2.18 and +2.18), Cl −0.93 (principal values −1.09, −1.09 and −0.60).", "Static permittivity, with the ions free and the cell held: 10.4 in the plane of a and b and 4.42 along c, with a mean of 8.44. Of the 1.95 that the ions add to the mean, 1.73 comes from the vibration at 217 cm⁻¹ (kinetic energy 55% Co and 45% Cl) and 0.22 from that at 233 cm⁻¹ (55% Co and 45% Cl). The polar vibrations' mean frequency, weighted by what each adds and taken over inverse squares, is 218 cm⁻¹.", "Optical vibrations at Γ, without the longitudinal shift, in cm⁻¹: 159 (×2), 217* (×2), 233*, 258. Those marked * are infrared-active. The lowest one's kinetic energy is 100% Cl, and the highest one's 100% Cl. With the field that a long polar wave brings, the polar vibrations reach 253 cm⁻¹ at most, so the highest frequency is still the 258 of one that isn't polar."], "on_the_method": {"caveats": ["In revPBE+D3, whose gaps are usually too narrow, the least direct gap is only 0.48 eV, so the index and the figures that follow from it may be too large.", "D3's coefficients change steeply with this crystal's size, which may have given it a false cell, energy, modulus or magnetic order."]}}, "run_times": {"this_calculation": ["Our DFT code, revPBE+D3 DFPT Γ-point phonons, permittivity and Born charges with their ground state (6 atoms, 432 k-points, 576-point k-mesh for the field's response in a reduced basis, 1,024-point k-mesh for the sum of the electric susceptibility, spin-polarised): 4.3 min on 16 vCPUs (Intel Xeon)."]}}